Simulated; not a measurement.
{"formula": "Mn3O2(BO3)", "space_group": "P2/m", "property": "relaxed structure and formation energy", "method": {"name": "r²SCAN+U (U = 1.7 eV on Mn)", "program": "dft", "known_error": "On oxides and halides with a U in our tests, it missed measured formation enthalpies by 0.03 eV per atom and volumes by 1% on average. Its competing phases and elements may have used any of our builds. Put on one zero, their energies agreed within 0.13 meV per atom in nine of ten, but about one magnetic run in fifty ended in another state."}, "notes": ["A learned potential took the relaxation's first steps, and DFT finished it. No distortion of lower symmetry was looked for, except any that an order of spins or orbitals brings, so the crystal may be unstable against one.", "The hull is built from a list of measured and predicted phases of these elements, in the same method. Most of those were relaxed by a learned potential and then loosely by DFT, which in a few left the potential's cell as it was.", "The energies of the metals with a U, and of O₂, F₂ and Cl₂, each have a shift that is fitted to measured formation enthalpies.", "A label such as Mn1 counts that element's sites, in the structure's order.", "The formation energy is relative to Mn's fitted energy, α-rhombohedral B and O₂'s fitted energy.", "Its gap is called direct or indirect in the zone of the magnetic cell, which is twice as large as the crystal's primitive cell and folds its bands.", "In our tests on oxides of divalent Mn or Ni, the gap in r²SCAN with a U was mostly too narrow, by up to 1.8 eV.", "r²SCAN+U can choose the wrong magnetic order, or give one to a crystal that really has none."], "caution": "Some of these results are doubtful; see the notes after them.", "values": {"formation_energy_eV_per_atom": -2.242, "energy_above_hull_meV_per_atom": 1, "band_gap_eV": 0.13, "gap_is_direct": true, "least_direct_gap_eV": 0.13, "density_g_per_cm3": 4.57, "volume_Å3_per_atom": 10.32, "magnetic_order": "antiferromagnetic", "kind_of_order_is_decided_in_this_method": true, "net_moment_μB_per_formula_unit": 0.0, "dimensions_of_bonding": 3, "is_polar": false, "nearest_neighbours_Å": {"B–O": 1.37, "Mn–O": 1.97}, "neighbours": {"Mn1": "6 O (4 at 2.13 and 2 at 2.14 Å) and 2 Mn at 2.79 Å [MnO₆ octahedron, angles 85 to 95°]", "Mn2": "6 O (4 at 1.97 and 2 at 2.27 Å) [MnO₆ octahedron, uneven bonds, angles 79 to 101°]", "Mn3": "6 O (4 at 2.02 and 2 at 2.21 Å) and 2 Mn at 2.79 Å [MnO₆ octahedron, angles 83 to 97°]", "Mn4": "6 O (2 at 2.15 and 4 at 2.18 Å) [MnO₆ octahedron, angles 83 to 97°]", "Mn5": "6 O at 2.04 to 2.26 Å [MnO₆ octahedron, uneven bonds, angles 80 to 100°]", "B": "3 O (1 at 1.37, 1 at 1.38 and 1 at 1.39 Å)", "O1, O2 and O3": "1 B at 1.37 to 1.39 Å and 3 Mn at 2.14 to 2.27 Å", "O4": "4 Mn (2 at 1.97, 1 at 2.04 and 1 at 2.15 Å)", "O5": "5 Mn (2 at 2.02, 2 at 2.13 and 1 at 2.26 Å)"}, "lowest_mixture_of_other_formulas": [{"formula": "Mn3(BO3)2", "space_group": "Pnnm", "share_of_atoms": 0.611, "formation_energy_eV_per_atom": -2.359}, {"formula": "Mn3O4", "space_group": "I4_1/amd", "share_of_atoms": 0.389, "formation_energy_eV_per_atom": -2.061}], "energy_above_that_mixture_meV_per_atom": 1}, "measured": ["Measured on Mn3BO5 (Pbam): volume 9.74 Å³/atom (diffraction)."], "structure": {"cell": {"a": 5.571, "b": 3.028, "c": 11.077, "beta": 96.07}, "sites": [["Mn", "1a", 0, 0, 0], ["Mn", "1c", 0, 0, 0.5], ["Mn", "1d", 0.5, 0, 0], ["Mn", "1h", 0.5, 0.5, 0.5], ["Mn", "2n", 0.2118, 0.5, 0.769], ["B", "2m", 0.2946, 0, 0.259], ["O", "2m", 0.0668, 0, 0.1935], ["O", "2m", 0.3125, 0, 0.3835], ["O", "2m", 0.4991, 0, 0.8006], ["O", "2n", 0.1699, 0.5, 0.5842], ["O", "2n", 0.2589, 0.5, 0.9744]], "relaxed_in": "r²SCAN+U (U = 1.7 eV on Mn)", "before_relaxation": {"source": "a guess, made by putting other elements into another crystal's structure, and relaxing or resizing it with learned potentials", "space_group": "P2/m", "cell": {"a": 5.538, "b": 3.086, "c": 10.899, "beta": 94.76}, "sites": [["Mn", "1a", 0, 0, 0], ["Mn", "1c", 0, 0, 0.5], ["Mn", "1d", 0.5, 0, 0], ["Mn", "1h", 0.5, 0.5, 0.5], ["Mn", "2n", 0.2101, 0.5, 0.7716], ["B", "2m", 0.2975, 0, 0.2624], ["O", "2m", 0.0675, 0, 0.2023], ["O", "2m", 0.3232, 0, 0.3895], ["O", "2m", 0.4959, 0, 0.8015], ["O", "2n", 0.1788, 0.5, 0.5855], ["O", "2n", 0.2395, 0.5, 0.9715]]}}, "notes_on_the_results": {"notes": ["Through its 6 O, each Mn shares edges with 6 to 8 Mn, and corners with 2 to 4 Mn (Mn–O–Mn 115 to 164°) and 2 to 4 B. Through its 3 O, B shares corners with 9 Mn.", "Another structure of this formula, a measured one (COD 7209469) in space group Pbam, lies 4 meV per atom above the crystal, which counts as a tie, and has nearly the same volume.", "In its magnetic order, a distortion shifts atoms by up to 0.06 Å, which is averaged out in the structure that is given.", "Occupations of the d shells' natural orbitals, out of 1 for each spin, with U = 1.7 eV on Mn: Mn1, majority 1.00 × 2, 0.99, 0.93, 0.92 and minority 0.12, 0.11, 0.05, 0.04, 0.03; Mn2, majority 1.00 × 3, 0.99, 0.49 and minority 0.24, 0.14, 0.08, 0.07, 0.06; Mn3, majority 1.00 × 2, 0.99 × 2, 0.66 and minority 0.17, 0.13, 0.07, 0.05 × 2; Mn4, majority 1.00, 0.99 × 3, 0.98 and minority 0.10, 0.09, 0.03 × 2, 0.02. Other sites are left out.", "The electrons with a U may settle in several states, and this is the lowest that a search found in this cell."]}, "run_times": {"relaxation_and_ground_state": ["The learned potential PET-OMat, first guess at the structure, which DFT may not use (18 atoms): 10 s on 4 vCPUs (Intel Xeon).", "r²SCAN+U single point, 6 runs (spin-polarised): from 16 s (18 atoms, 48 k-points) to 24 s (36 atoms, 18 k-points, light settings) on 4 vCPUs (AMD EPYC), summing to 2.0 min.", "r²SCAN+U single point, 42 runs (spin-polarised): from 5 s (18 atoms, 100 k-points, light settings) to 42 s (36 atoms, 108 k-points) on 16 vCPUs (AMD EPYC), summing to 13 min.", "r²SCAN+U search for the lowest filling of the orbitals, 3 runs (spin-polarised, light settings): from 33 s (36 atoms, 8 k-points) to 60 s (18 atoms, 18 k-points) on 4 vCPUs (AMD EPYC), summing to 2.3 min.", "r²SCAN+U relaxation, 6 runs (spin-polarised): from 39 s (18 atoms, 216 k-points, 7 steps) to 1.8 min (36 atoms, 108 k-points, 11 steps) on 16 vCPUs (AMD EPYC), summing to 6.4 min.", "r²SCAN+U single point with band energies, 3 runs (36 atoms, 108 k-points, spin-polarised): from 52 s (bands at 20 k-points) to 87 s (bands at 138 k-points) on 16 vCPUs (AMD EPYC), summing to 3.3 min.", "Together these used 6.3 vCPU-hours."]}}